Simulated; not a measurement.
{"formula": "CuS2", "space_group": "Pnnm", "property": "surface energy and work function", "of": {"face": "(1 0 0)", "termination": "S, with Cu at 0.81 Å beneath it as cut"}, "method": {"name": "r²SCAN on a slab", "program": "dft", "known_error": "In our r²SCAN tests, work functions were 0.2 eV too low on average and up to 0.7 (37 faces of 16 crystals), and five elements' mean surface energies within 21% of measurement; compounds' are untested."}, "notes": ["The surface stress is rough: in our test on one face of a metal, it went from 0.8 to 1.9 N/m with the mesh and the thickness.", "The cut breaks 19.1 Cu–S (2.44 Å) bonds per nm², for the two new faces together.", "The slab is bare and stoichiometric. A learned potential (PET-OMat) chose its cut and starting positions, from which r²SCAN relaxed it. A reconstruction may have been missed, and no other thickness was tried."], "values": {"surface_energy_J_per_m2": 0.55, "work_function_eV": 5.32, "tensile_surface_stress_averaged_over_directions_N_per_m": 1.2, "outer_atoms_move_out_from_slab_middle_A": {"S": -0.01}}, "structure": {"cell": {"a": 4.701, "b": 5.824, "c": 3.588}, "sites": [["Cu", "2a", 0, 0, 0], ["S", "4g", 0.1722, 0.3956, 0]], "relaxed_in": "r²SCAN", "starting_structure": "a calculated one from the Materials Project", "slab": {"atoms": 18, "thickness_A": 14.1, "surface_cell": {"a": 3.59, "b": 5.82, "gamma": 90.0}}}, "ground_state": {"method": "r²SCAN", "program": "dft", "energy_above_hull_meV_per_atom": 7, "magnetic_order": "none"}, "run_times": {"this_property": ["The learned potential PET-OMat, first guess at the structure, which DFT may not use (6 atoms): 8 s on 4 vCPUs (Intel Xeon).", "The learned potential PET-OMat, screening and relaxations of candidate slabs, 3 runs (at most 112 atoms): from 32 s (1 face) to 6.7 min (14 faces) on 16 vCPUs, summing to 8.3 min.", "r²SCAN relaxation in a fixed cell, 3 runs (cell with vacuum): from 20 s (18 atoms, 77 k-points, 4 steps) to 39 s (18 atoms, 88 k-points, 5 steps) on 16 vCPUs (AMD EPYC), summing to 85 s.", "r²SCAN single point, 6 runs: from 9 s (6 atoms, 2,304 k-points) to 39 s (30 atoms, 100 k-points, cell with vacuum) on 16 vCPUs (AMD EPYC), summing to 2.4 min.", "Together these used 3.2 vCPU-hours.", "These runs were for 3 cuts of its faces together."]}}